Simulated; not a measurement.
{"formula": "YScCo2Al", "space_group": "Imm2", "property": "orbital make-up of the electronic states", "method": {"name": "r²SCAN, with Löwdin's projections of the states", "program": "our DFT code", "known_error": "In our tests on 61 crystals, our DFT code and VASP agreed within 0.05 eV on a centre and 1 point on a share nine times in ten, but another choice of orbitals often changes a share by 10 to 60% of itself, and typically moves a centre by 0.1 eV, or by 0.3 for an early metal's d and 0.7 for a metal's p."}, "notes": ["Our DFT code projects the states on free atoms' orbitals, made orthogonal by Löwdin's method, and our own script averages over energy, so counts and shares are approximate.", "A shell's centre is the mean energy of the middle 80% of its filled states, over all its element's atoms, and its marks are the means around their 10% and 90% points. Its count includes its share of the bonds, so a formally empty shell has one too.", "Energies are from the Fermi level, and states are counted down to −12 eV, or −17 for Y 4d, Sc 3d and Al 3p. A shell may have gaps between its marks, so its centre is a mean and needn't be a level. Weight in a distant band can pull a mark far out, and the centre too.", "Densities of states are of both spins, and are converged to about 5%, except beside narrow peaks and in dips. Those at the Fermi level are averaged over about 0.1 eV, so beside a steep edge they take in its tail.", "The rest of the states lies in shells that aren't named, such as most elements' outer s, or in no orbital, as between the atoms. Most metals' empty p shells aren't projected on, so their neighbours' counts and shares take in part of that weight.", "The d shells of Y and Sc are wide enough to take in part of the neighbours' states, so their weight in the filled states and at the Fermi level can be too high.", "The remaining notes are on the crystal's structure and ground state.", "r²SCAN puts the magnetic metals Cr, Fe and Co too low in energy beside many of their compounds, so one that has been made can seem unstable, most of all where that element is among its competing phases.", "r²SCAN can give a metal moments that are too large, or that the real one lacks, and can choose the wrong order."], "structure": {"cell": {"a": 4.065, "b": 5.242, "c": 8.161}, "sites": [["Y", "2a", 0, 0, 0], ["Sc", "2a", 0, 0, 0.4122], ["Co", "4d", 0, 0.2845, 0.7091], ["Al", "2b", 0, 0.5, 0.2048]], "relaxed_in": "r²SCAN", "starting_structure": "a calculated one from the Open Quantum Materials Database"}, "values": {"filled_shells": {"Y 4d": {"electrons_per_atom": 2.3, "centre_eV": -2.22, "lower_mark_eV": -4.7, "upper_mark_eV": -0.5}, "Sc 3d": {"electrons_per_atom": 1.8, "centre_eV": -1.76, "lower_mark_eV": -4.0, "upper_mark_eV": -0.3}, "Co 3d": {"electrons_per_atom": 7.9, "centre_eV": -1.92, "lower_mark_eV": -3.2, "upper_mark_eV": -0.8}, "Al 3p": {"electrons_per_atom": 2.5, "centre_eV": -2.61, "lower_mark_eV": -4.6, "upper_mark_eV": -0.6}}, "states_at_the_fermi_level_per_eV_per_atom": 0.77, "mean_states_per_eV_per_atom_in_ranges_from_the_fermi_level": {"−1.5 to 0 eV": 1.06, "−0.3 to 0 eV": 0.7, "0 to 0.3 eV": 0.66, "0 to 1.5 eV": 0.95}, "shares_at_the_fermi_level_percent": {"Co 3d": 39, "Sc 3d": 18, "Al 3p": 16, "Y 4d": 15, "the rest": 12}, "states_at_the_fermi_level_per_eV_per_atom_of_its_element": {"Y 4d": 0.6, "Sc 3d": 0.7, "Co 3d": 0.75, "Al 3p": 0.62}}, "ground_state": {"method": "r²SCAN", "program": "our DFT code", "energy_above_hull_meV_per_atom": 60, "magnetic_order": "antiferromagnetic"}, "notes_on_the_results": {"notes": ["Within 1.5 eV of the Fermi level the density of states, per eV and atom and averaged over about 0.1 eV, is highest (1.97) at the lower end of that range. Within 1.5 eV of the Fermi level it is lowest (0.56) at −0.30 eV."]}, "run_times": {"this_property": ["Our DFT code, r²SCAN single point with density of states (10 atoms, 294 k-points, 1,690-point k-mesh for the density of states, spin-polarised): 1.7 min on 16 vCPUs (AMD EPYC)."]}}